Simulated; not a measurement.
{"formula": "FrYCdS3", "space_group": "Cmcm", "property": "electric field gradients and quadrupole couplings", "method": {"name": "r²SCAN+rVV10", "program": "dft", "known_error": "In our tests on 74 crystals, 83 quadrupole couplings of various elements lay typically 10% from the measured ones, and within 25% four times in five, though small ones can be far off."}, "notes": ["The gradients are for atoms at rest. Vzz is the tensor's principal value of largest size. A coupling is the size of eQVzz/h, for the isotope's tabulated quadrupole moment Q (Stone, IAEA, INDC(NDS)-0833, 2021). A site's number counts its element's sites in the structure's order.", "We haven't compared a gradient at Fr with measurement, so the known error doesn't cover it.", "The values leave out spin–orbit coupling.", "The remaining notes are on the crystal's structure and ground state.", "Nearly all the compounds of Fr from which the hull is built are copies of like elements' compounds, so a missing competing phase is likelier than usual.", "The gap in r²SCAN+rVV10 is typically 20 to 30% too narrow, by our tests."], "caution": "Some of these results are doubtful; see the notes after them.", "structure": {"cell": {"a": 4.122, "b": 15.627, "c": 10.749}, "sites": [["Fr", "4c", 0, 0.2618, 0.25], ["Y", "4a", 0, 0, 0], ["Cd", "4c", 0, 0.5453, 0.25], ["S", "4c", 0, 0.9478, 0.25], ["S", "8f", 0, 0.3845, 0.5434]], "relaxed_in": "r²SCAN+rVV10", "starting_structure": "a guess, made by putting other elements into a structure that a learned potential had relaxed, and scaling its cell"}, "values": {"sites": {"Fr": {"Vzz_1e21_V_per_m2": 17.4, "asymmetry": 0.14}, "Y": {"Vzz_1e21_V_per_m2": 4.15, "asymmetry": 0.72}, "Cd": {"Vzz_1e21_V_per_m2": -8.93, "asymmetry": 0.15}, "S1": {"Vzz_1e21_V_per_m2": 3.6, "asymmetry": 0.95, "Vzz_axis": "along a", "isotope": "33S", "quadrupole_coupling_size_MHz": 6.03, "highest_NQR_line_MHz": 3.44}, "S2": {"Vzz_1e21_V_per_m2": 7.36, "asymmetry": 0.15, "Vzz_axis": "towards a neighbouring Cd", "isotope": "33S", "quadrupole_coupling_size_MHz": 12.3, "highest_NQR_line_MHz": 6.2}}}, "ground_state": {"method": "r²SCAN+rVV10", "program": "dft", "energy_above_hull_meV_per_atom": 3, "magnetic_order": "none"}, "notes_on_the_results": {"notes": ["By Löwdin's projections, S1's p orbital along the axis of Vzz holds 1.67 electrons, and the two across it 1.70 each on average; S2's p orbital along the axis of Vzz holds 1.60 electrons, and the two across it 1.71 each on average. These counts move charge from anions to cations, so they compare only between sites with like neighbours, and to about 0.03 electron. In our tests an imbalance of under 0.2 electron followed the gradient poorly.", "Where the asymmetry is near 1, Vzz's sign and axis say little."]}, "run_times": {"this_property": ["r²SCAN+rVV10 single point with electric field gradients (12 atoms, 120 k-points): 58 s on 4 vCPUs (Intel Xeon).", "r²SCAN+rVV10 single point (12 atoms, 120 k-points): 69 s on 4 vCPUs (Intel Xeon).", "Together these used 8.5 vCPU-minutes."]}}